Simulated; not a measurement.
{"formula": "RhV3O9", "space_group": "C2/c", "property": "dielectric response", "method": {"name": "r²SCAN perturbation theory, at 0 K", "program": "dft", "known_error": "In our tests against measurements, in r²SCAN, electronic permittivities over 5, in transition metals' compounds, were typically 16% too high (12 crystals), and static ones under 20 in those compounds were 13% off (10, mostly measured at room temperature)."}, "notes": ["In our tests on crystals that have gaps under 1.5 eV and no Pb or Bi, the electronic permittivity was up to 40% off.", "The indices and the reflectance, at normal incidence, hold well below the gap and above the vibrations, and the polarisability is by Clausius and Mossotti's relation. A single permittivity is a mean over directions, and the single index and the reflectance follow from the mean electronic permittivity. The principal indices are listed lowest first, and the birefringence is their spread.", "Tensors have x along a and y in the plane of a and b, and a Born tensor is that of the atom at its site's listed position, with a row for each direction of the field. An element's sites are numbered in the structure's order.", "The listed frequencies are harmonic, at Γ and transverse, with each degenerate set given once. Stability away from Γ wasn't calculated."], "caution": "Some of these results are doubtful; see the notes after them.", "values": {"static_permittivity": 10.1, "electronic_permittivity": 5.97, "ionic_permittivity": 4.17, "refractive_index": 2.44, "principal_refractive_indices": [2.407, 2.459, 2.463], "birefringence": 0.056, "reflectance_below_the_gap": 0.176, "electronic_polarisability_Å3_per_formula_unit": 29.2, "static_permittivity_tensor": [[9.85, 0, -0.36], [0, 11.0, 0], [-0.36, 0, 9.6]], "electronic_permittivity_tensor": [[5.83, 0, 0.09], [0, 6.07, 0], [0.09, 0, 6.01]], "born_charges_e": [{"site": "Rh", "mean": 3.06, "tensor": [[3.19, -0.16, -0.17], [0.13, 3.0, 0.01], [-0.24, 0.18, 2.99]]}, {"site": "V1", "mean": 5.39, "tensor": [[5.48, 0, 1.17], [0, 6.02, 0], [-0.38, 0, 4.66]]}, {"site": "V2", "mean": 5.3, "tensor": [[5.33, -0.84, 0.6], [0.79, 5.27, 0.17], [-0.83, 0.61, 5.3]]}, {"site": "O1", "mean": -2.65, "tensor": [[-1.38, -0.95, -2.12], [-0.75, -1.62, -2.13], [-1.99, -2.34, -4.97]]}, {"site": "O2", "mean": -2.66, "tensor": [[-2.94, 2.9, 0.67], [3.03, -4.36, -0.71], [0.8, -0.9, -0.67]]}, {"site": "O3", "mean": -1.93, "tensor": [[-1.43, 1.04, -1.6], [0.59, -1.92, 1.9], [-0.81, 1.63, -2.42]]}, {"site": "O4", "mean": -1.85, "tensor": [[-0.74, 0.34, 0.32], [0.68, -1.94, -1.86], [0.7, -1.75, -2.86]]}, {"site": "O5", "mean": -1.77, "tensor": [[-3.88, -0.53, 0.57], [-1.3, -0.74, -0.08], [1.45, -0.09, -0.68]]}], "infrared_active_frequencies_cm-1": [43, 90, 97, 107, 128, 141, 163, 177, 178, 180, 199, 219, 235, 248, 256, 265, 281, 286, 313, 318, 323, 336, 343, 364, 387, 389, 406, 429, 436, 447, 496, 546, 678, 736, 788, 802, 854, 861, 864, 938, 951, 956], "permittivity_that_each_adds": [0.04, 0.06, 0.02, 0.01, 0.02, 0.03, 0.02, 0.02, 0.13, 0.0, 0.02, 0.0, 0.02, 0.01, 0.0, 0.06, 0.13, 0.18, 0.0, 0.13, 0.02, 0.07, 0.08, 0.02, 0.01, 0.03, 0.0, 0.05, 0.02, 0.0, 0.06, 0.02, 0.51, 0.77, 0.7, 0.08, 0.48, 0.1, 0.19, 0.02, 0.04, 0.0], "other_optical_frequencies_cm-1": [75, 107, 143, 151, 161, 170, 189, 193, 219, 247, 264, 276, 279, 286, 305, 318, 342, 384, 388, 406, 425, 469, 485, 518, 568, 777, 848, 922, 930, 945, 953, 964, 988], "highest_polar_longitudinal_frequency_cm-1": 1005}, "structure": {"cell": {"a": 13.935, "b": 6.967, "c": 9.969, "beta": 125.88}, "sites": [["Rh", "4c", 0.25, 0.25, 0], ["V", "4e", 0, 0.4777, 0.25], ["V", "8f", 0.1231, 0.101, 0.1824], ["O", "4a", 0, 0, 0], ["O", "8f", 0.075, 0.3292, 0.1974], ["O", "8f", 0.1002, 0.3889, 0.9119], ["O", "8f", 0.1611, 0.0361, 0.8431], ["O", "8f", 0.2353, 0.1239, 0.1666]], "relaxed_in": "r²SCAN", "starting_structure": "a calculated one from the Alexandria database"}, "ground_state": {"method": "r²SCAN", "program": "dft", "energy_above_hull_meV_per_atom": 5, "magnetic_order": "none"}, "notes_on_the_results": {"notes": ["The k-mesh may be coarse for the vibrations. It wasn't refined further, since a small error in their forces would change the static permittivity by under 4%.", "The least direct gap is only 1.03 eV in r²SCAN, whose gaps are usually too narrow, so the electronic permittivity and the figures that grow with it may be too large. In our tests r²SCAN's ε∞ was 7% above measurement in GaAs, but 29% in Cu₂O, whose band edge has d states.", "Of the 4.17 that the ions add to the mean permittivity, 0.77 comes from the vibration at 736 cm⁻¹ (kinetic energy 78% O and 22% V), 0.70 from that at 788 cm⁻¹ (73% O and 27% V) and 0.51 from that at 678 cm⁻¹ (83% O and 17% V). The lowest vibration that adds 0.1 or more is at 178 cm⁻¹ (71% O and 23% V), and adds 0.13. The polar vibrations' mean frequency, weighted by what each adds and taken over inverse squares, is 352 cm⁻¹. That leaves out those under 90 cm⁻¹, which together add only 0.04.", "The lowest optical vibration's kinetic energy is 73% O, 17% Rh and 11% V, and the highest one's 76% O and 24% V.", "The structure's symmetry forbids piezoelectricity.", "The remaining notes are on the crystal's structure and ground state.", "In our tests on compounds of Rh, Ir, Pd, Pt or Au with oxygen or a halogen, so narrow a gap in r²SCAN was typically 45 to 65% narrower than HSE06's, which may itself be too wide."]}, "run_times": {"this_property": ["r²SCAN DFPT Γ-point phonons, permittivity and Born charges with their ground state (26 atoms, 60 k-points, further k-points of its own for the field's response): 3.7 min on 16 vCPUs (Intel Xeon)."]}}